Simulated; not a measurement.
{"material": "amorphous Hf₅₃Lu₄₇ oxide", "family": "amorphous high-κ oxides", "design": {"base": "Hf", "second": "Lu", "second_percent": 47, "third": null, "third_percent": 0, "fourth": null, "fourth_percent": 0, "nitrogen": 0}, "nominal_atomic_percent": {"Hf": 19.17, "Lu": 17.0, "O": 63.83}, "method": "One cell of this glass, which learned potentials quenched from the melt and DFT then relaxed. One cell's values scatter about the glass's. Springs kept the hot anions from pairing. So fast a quench leaves more disorder than a real glass has, and the composition may really crystallise or unmix. VASP then calculated the cells in r²SCAN+rVV10 at one k-point, without spin. A cell counts as relaxed if no force is over 0.15 eV/Å. A learned potential proposes how the ions follow a strain or a field, and directions in which it slides are pinned. That can leave one cell's modulus a fifth too high. The moduli are Voigt's averages, an upper bound. Neighbours are counted within 1.32 times the cation's usual distance to its three nearest anions, and their means are over the cations. The mean bond length averages each kind of bond's median. The formation energy is from the elements' crystals and molecules, whose runs had their own cutoff and k-meshes, with no correction. The electrons' responses are plain r²SCAN's. The spectrum is of independent electrons on a finer mesh, with the empty bands raised by HSE06's shift. Tauc's line is fitted where α is 30,000 to 200,000 per cm, and no gap is given where it ends well below the cells' lowest transitions. The index is at 633 nm, from ε∞ in a finite field, with that spectrum's dispersion.", "check_against_measurements": {"summary": "Against measurements on dense films and bulk glasses of oxides and oxynitrides, this method's mean error, and its root-mean-square error in a change, were: density 1% low and 5% (45 cases); Young's modulus 18% low and 21% (29 cases); index 1% high and 3% (34 cases); dielectric constant κ 3% low and 37% (76 cases); Tauc gap 13% low and 23% (31 cases, and 1 with no value). Over amorphous materials of all sorts, they were 1% high and 2% for 50 bond lengths, and 1% high and 13% for 53 coordination numbers. No formation energy or thermal conductivity was compared.", "properties": {"density": {"bar": "met", "least_change_taken_as_resolved": "12%"}, "Young's modulus": {"bar": "missed, with an error in a change of 21% (23% among films), against a bar of 11% and 64% for predicting no change", "least_change_taken_as_resolved": "26%"}, "refractive index": {"bar": "missed, with an error in a change of 4.1% among films, against a bar of 3.5% and 19% for predicting no change", "least_change_taken_as_resolved": "7%"}, "dielectric constant κ": {"bar": "missed, with an error in a change of 37% (45% among films), against a bar of 15% and 90% for predicting no change", "least_change_taken_as_resolved": "57%"}, "Tauc gap": {"bar": "missed, with an error in a change of 23%, against a bar of 9% and 39% for predicting no change", "least_change_taken_as_resolved": "26%"}, "mean bond length": {"bar": "missed, with an error in a change of 2.7% among films, against a bar of 2% and 22% for predicting no change", "least_change_taken_as_resolved": "4%"}, "mean coordination number": {"bar": "missed, with an error in a change of 13% (15% among films), against a bar of 10% and 69% for predicting no change", "least_change_taken_as_resolved": "17%"}}}, "atoms_in_the_cell": {"Hf": 19, "Lu": 16, "O": 62}, "density_g_per_cm3": 9.691, "youngs_modulus_gpa": 137.806, "mean_coordination": 6.371, "mean_bond_length_angstrom": 2.164, "formation_energy_ev_per_atom": -3.772, "static_dielectric_constant": 18.933, "refractive_index": 2.064, "tauc_gap_ev": 5.493, "bulk_modulus_gpa": 114.537, "shear_modulus_gpa": 53.024, "electronic_dielectric_constant": 4.14, "hse06_gap_between_levels_at_gamma_ev": 5.328, "failures": [], "structure_from_the_learned_potential": {"cubic_cell_side_angstrom": 10.769, "positions_angstrom": {"Hf": [[3.54, 4.798, 1.645], [1.148, 2.092, 3.343], [7.286, 3.957, 7.242], [0.281, 10.579, 9.915], [4.644, 8.042, 7.384], [1.712, 2.702, 6.406], [4.585, 0.044, 10.544], [6.277, 0.127, 3.351], [1.914, 2.463, 10.678], [6.215, 3.077, 1.374], [0.268, 6.042, 3.143], [4.398, 3.012, 8.434], [3.423, 10.21, 4.812], [2.452, 8.059, 10.094], [7.483, 9.295, 0.394], [9.078, 9.041, 3.653], [9.905, 7.212, 10.632], [6.326, 6.525, 5.015], [2.991, 6.898, 4.662]], "Lu": [[9.432, 0.689, 6.157], [4.527, 8.29, 2.079], [9.188, 1.089, 1.756], [9.228, 4.025, 0.073], [8.178, 1.154, 9.213], [8.384, 3.478, 3.969], [6.161, 0.449, 6.54], [7.445, 6.33, 1.738], [5.218, 6.17, 9.913], [1.779, 5.006, 8.857], [1.306, 9.606, 2.241], [10.053, 5.521, 6.327], [0.648, 8.403, 6.625], [4.657, 3.218, 4.895], [7.995, 8.086, 7.646], [2.889, 0.029, 8.006]], "O": [[2.739, 8.54, 3.488], [3.953, 9.204, 9.145], [6.529, 10.556, 9.923], [2.139, 3.227, 1.778], [3.54, 3.735, 6.751], [8.397, 2.692, 6.019], [6.131, 7.543, 8.614], [4.925, 1.066, 4.678], [10.285, 0.773, 8.322], [2.334, 0.706, 6.119], [8.365, 5.889, 10.461], [0.595, 8.846, 0.287], [0.665, 4.245, 7.187], [7.885, 2.294, 0.347], [5.562, 4.965, 0.879], [10.338, 10.609, 3.112], [2.273, 5.711, 3.05], [7.832, 4.303, 2.013], [7.903, 10.132, 2.29], [8.664, 8.483, 9.647], [7.051, 1.977, 2.918], [0.201, 1.966, 5.196], [6.483, 4.46, 4.956], [9.148, 10.709, 10.708], [5.822, 2.547, 6.899], [9.839, 9.33, 5.579], [3.381, 6.729, 8.656], [4.435, 6.456, 6.019], [5.081, 9.379, 3.941], [2.341, 2.433, 8.473], [4.691, 3.556, 2.754], [1.053, 6.546, 5.342], [7.895, 10.593, 7.515], [7.704, 7.354, 3.759], [0.932, 6.644, 9.795], [8.418, 3.335, 8.737], [4.776, 2.0, 0.305], [0.516, 1.126, 0.837], [2.335, 0.503, 10.073], [2.397, 3.156, 4.533], [4.702, 1.035, 8.596], [8.852, 7.998, 1.448], [6.172, 7.721, 0.697], [9.702, 5.14, 4.274], [1.294, 9.302, 8.534], [0.478, 3.666, 10.108], [7.846, 5.855, 6.653], [2.311, 0.423, 3.335], [5.771, 4.48, 8.655], [0.017, 7.992, 3.208], [3.485, 6.728, 0.645], [4.506, 9.991, 6.676], [5.549, 10.234, 1.49], [7.649, 10.688, 4.811], [6.387, 8.176, 6.18], [2.736, 8.522, 6.009], [10.08, 2.759, 2.721], [3.274, 4.14, 10.251], [10.383, 5.706, 1.338], [4.842, 6.539, 3.457], [3.153, 9.377, 0.835], [10.017, 7.203, 7.55]]}}, "structure_relaxed_by_dft": {"cubic_cell_side_angstrom": 10.717, "positions_angstrom": {"Hf": [[3.575, 4.836, 1.706], [1.144, 2.112, 3.29], [7.228, 3.964, 7.206], [0.329, 10.53, 9.899], [4.646, 8.02, 7.323], [1.666, 2.664, 6.398], [4.568, 0.052, 10.478], [6.213, 0.115, 3.337], [1.98, 2.458, 10.667], [6.194, 3.065, 1.358], [0.202, 6.02, 3.106], [4.389, 2.991, 8.474], [3.378, 10.146, 4.783], [2.465, 8.015, 10.062], [7.499, 9.235, 0.332], [8.95, 8.991, 3.689], [9.873, 7.168, 10.413], [6.284, 6.482, 4.958], [2.942, 6.838, 4.648]], "Lu": [[9.4, 0.644, 6.058], [4.49, 8.255, 2.067], [9.098, 1.088, 1.792], [9.246, 3.99, 0.096], [8.204, 1.152, 9.14], [8.349, 3.441, 3.973], [6.115, 0.53, 6.52], [7.458, 6.291, 1.655], [5.24, 6.178, 9.849], [1.862, 4.971, 8.744], [1.233, 9.588, 2.245], [10.009, 5.485, 6.354], [0.664, 8.333, 6.667], [4.593, 3.238, 4.919], [8.017, 8.152, 7.496], [2.871, 0.049, 7.964]], "O": [[2.676, 8.496, 3.492], [3.979, 9.166, 9.117], [6.531, 10.575, 9.916], [2.18, 3.252, 1.802], [3.427, 3.811, 6.823], [8.229, 2.536, 5.995], [6.16, 7.566, 8.543], [4.874, 1.07, 4.654], [10.292, 0.714, 8.24], [2.179, 0.625, 6.073], [8.323, 5.841, 10.316], [0.583, 8.784, 0.268], [0.592, 4.142, 7.205], [7.84, 2.287, 0.318], [5.571, 4.954, 0.881], [10.218, 10.597, 3.257], [2.197, 5.687, 3.044], [7.793, 4.26, 2.011], [7.819, 10.031, 2.254], [8.66, 8.53, 9.516], [7.07, 1.924, 2.883], [0.13, 2.059, 5.129], [6.478, 4.432, 4.928], [9.162, 10.692, 10.68], [5.712, 2.622, 6.849], [9.644, 9.097, 5.686], [3.409, 6.715, 8.588], [4.433, 6.405, 5.965], [5.046, 9.289, 3.943], [2.351, 2.333, 8.429], [4.71, 3.503, 2.754], [1.035, 6.491, 5.388], [7.848, 10.531, 7.461], [7.62, 7.325, 3.663], [1.014, 6.556, 9.797], [8.418, 3.328, 8.643], [4.709, 2.071, 0.168], [0.598, 1.064, 0.96], [2.363, 0.496, 10.064], [2.391, 3.134, 4.544], [4.75, 1.016, 8.496], [8.854, 7.958, 1.319], [6.143, 7.727, 0.679], [9.611, 5.143, 4.282], [1.338, 9.231, 8.538], [0.523, 3.601, 10.066], [7.805, 5.858, 6.585], [2.298, 0.439, 3.319], [5.785, 4.462, 8.632], [10.677, 7.964, 3.236], [3.503, 6.697, 0.652], [4.473, 9.965, 6.62], [5.431, 10.281, 1.525], [7.634, 10.559, 4.752], [6.347, 8.144, 6.087], [2.743, 8.449, 6.007], [10.048, 2.829, 2.614], [3.285, 4.143, 10.177], [10.274, 5.705, 1.301], [4.732, 6.414, 3.385], [3.097, 9.325, 0.847], [10.039, 7.104, 7.721]]}}, "run_times": ["melt and quench on the learned potential PET-MAD-S 1.6 (with VASP's single points, to correct its pressure), 6 runs (97 to 102 atoms): 7,637 to 9,762 s each on 4 vCPUs (AMD EPYC).", "r²SCAN+rVV10 relaxation in VASP, 6 runs (97 to 102 atoms): 2,198 to 4,480 s each on 16 vCPUs (AMD EPYC).", "r²SCAN response to a field in VASP, 4 runs (97 to 102 atoms): 3,892 to 5,695 s each on 16 vCPUs (AMD EPYC).", "r²SCAN+rVV10 force constants in VASP, 4 runs (97 to 102 atoms): 973 to 1,877 s each on 16 vCPUs (AMD EPYC, Intel Xeon).", "r²SCAN+rVV10 elastic constants in VASP, 6 runs (97 to 102 atoms): 1,584 to 3,346 s each on 16 vCPUs (AMD EPYC, Intel Xeon).", "HSE06 levels in VASP, 4 runs (97 to 102 atoms): 506 to 715 s each on 16 vCPUs (AMD EPYC).", "r²SCAN optical spectrum in VASP, 4 runs (97 to 102 atoms): 865 to 2,036 s each on 16 vCPUs (AMD EPYC, Intel Xeon)."]}